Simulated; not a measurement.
{"material": "amorphous Si₉₅Mg₅ oxynitride with 16% N", "nominal_atomic_percent": {"Mg": 1.78, "N": 10.3, "O": 54.06, "Si": 33.86}, "how_its_cells_were_made": "The learned potential PET-MAD-S 1.6 cooled 6 melts of about 98 atoms (starting temperature 3900 to 4400 K) at 85 to 96 K/ps, with its pressure corrected to DFT's, to 45% of their starting temperature, and then to 300 K in a few ps. VASP, in r²SCAN+rVV10 without spin, then relaxed each glass's atoms and volume at 0 K. Springs kept the hot anions from pairing. So fast a quench leaves more disorder than a real glass has, and the composition may really crystallise or unmix.", "cell": "Number 1 of 6. One cell's values scatter about the glass's.", "atoms_in_the_cell": {"Mg": 2, "N": 10, "O": 53, "Si": 33}, "structure": {"method": "A learned potential's quench, last relaxed in r²SCAN+rVV10 by our DFT code.", "cubic_cell_side_angstrom": 10.913, "positions_angstrom": {"Mg": [[8.1, 3.29, 1.88], [5.7, 1.74, 7.85]], "N": [[10.08, 10.66, 8.47], [0.44, 10.76, 3.82], [9.61, 2.2, 9.4], [8.77, 4.36, 0.19], [9.95, 2.36, 2.42], [7.32, 6.95, 3.76], [10.9, 5.16, 1.85], [3.42, 4.51, 4.86], [8.73, 6.73, 1.72], [4.55, 1.96, 9.74]], "O": [[5.18, 2.58, 6.2], [2.75, 10.77, 10.27], [5.06, 4.52, 10.49], [1.0, 8.73, 10.24], [0.35, 7.97, 2.56], [1.61, 6.09, 3.95], [6.17, 2.4, 1.11], [8.74, 0.48, 3.87], [2.54, 2.54, 6.45], [5.68, 10.58, 0.62], [7.88, 9.34, 2.51], [3.78, 6.52, 2.75], [7.53, 1.0, 7.87], [6.3, 7.92, 1.09], [0.74, 3.9, 5.18], [5.72, 4.61, 7.99], [1.94, 10.34, 6.23], [1.65, 9.94, 1.55], [0.18, 1.45, 6.04], [6.08, 7.94, 6.54], [6.82, 9.83, 4.85], [3.78, 3.93, 2.21], [3.13, 4.47, 8.57], [8.28, 8.94, 7.44], [8.41, 4.3, 8.19], [1.65, 1.85, 9.17], [10.13, 6.75, 10.41], [1.6, 2.7, 2.5], [5.64, 4.79, 3.67], [3.4, 8.86, 8.02], [10.61, 7.98, 8.08], [3.64, 0.56, 7.92], [10.06, 6.34, 4.16], [4.31, 9.11, 2.22], [8.12, 4.58, 3.55], [1.31, 6.21, 9.14], [5.99, 8.8, 8.91], [0.68, 3.82, 7.74], [4.43, 6.65, 8.95], [0.27, 0.45, 10.9], [2.38, 8.77, 3.82], [1.85, 5.84, 6.63], [4.56, 10.11, 6.01], [0.52, 3.11, 0.19], [10.36, 9.66, 6.02], [4.13, 8.56, 10.63], [7.4, 6.61, 8.29], [7.19, 5.23, 5.96], [7.02, 2.88, 9.73], [3.89, 1.31, 1.74], [6.33, 0.63, 2.92], [4.79, 8.0, 4.5], [3.59, 1.99, 4.13]], "Si": [[7.42, 10.51, 3.54], [1.15, 9.36, 2.95], [4.56, 5.06, 9.03], [9.85, 9.32, 7.54], [7.46, 7.78, 2.21], [4.08, 5.03, 3.36], [0.53, 10.79, 5.61], [9.63, 5.73, 0.64], [1.87, 5.1, 5.19], [0.34, 6.41, 3.04], [8.53, 3.54, 9.65], [5.6, 2.96, 10.51], [7.19, 5.17, 7.59], [0.3, 3.38, 1.77], [3.19, 2.47, 2.64], [3.83, 2.9, 5.48], [5.47, 0.96, 1.59], [5.14, 9.05, 0.85], [8.75, 6.09, 3.29], [10.15, 0.98, 3.28], [6.87, 5.42, 4.41], [8.96, 0.9, 8.49], [3.75, 8.06, 3.3], [3.14, 1.17, 9.37], [0.28, 1.87, 10.07], [4.46, 8.24, 9.09], [7.01, 8.1, 7.84], [0.32, 7.46, 9.47], [0.97, 2.86, 6.42], [1.71, 5.08, 8.06], [1.38, 10.17, 10.89], [5.59, 9.0, 5.46], [3.33, 10.17, 7.04]]}}, "density": {"method": "The volume that VASP's r²SCAN+rVV10 gave after the learned potential's quench.", "known_error": "It was 4% from the measured density (root mean square) in 45 oxide glasses and dense films.", "g_per_cm3": 2.51}, "thermal_conductivity": {"method": "Calculated by the harmonic theory of Allen and Feldman, in r²SCAN+rVV10 without spin, by our plane-wave PAW DFT code. That relaxed the cell's atoms again at its volume, to 0.003 eV/Å, and found its force constants by perturbation theory, at 500 eV and Γ. They were interpolated to 4×4×4 wavevectors, with the long-ranged forces of the Born charges. A mode's diffusivity sums its couplings to the others by the heat flux, and we gave that sum's delta function a Gaussian's standard deviation of 1.6 meV, which is four spacings of the lower half of the modes. The modes have Bose–Einstein statistics, and the structure is frozen at every temperature. Anharmonicity, the long free paths of sound waves, any electrons' heat and a film's interfaces are left out.", "known_error": "It usually reads low, and it failed its check on films. For about 55 bulk oxide glasses at room temperature, it gave a median 0.8 of the measured value, and 0.65 to 1.1 for eight in ten. About a quarter of those were measured as diffusivities, which we multiplied by our own heat capacities. For 19 oxide and nitride films the median was 0.8 too, but that range was 0.5 to 1.6, and it predicted the changes between one laboratory's films no better than assuming none. In–Zn and In–Ga–Zn oxides read 0.45 to 0.75, and no oxide of Hf or Zr could be checked. Other temperatures are nearly unchecked, and the cold values can be much lower still, as Si₃N₄'s was at 100 K.", "at_300_k_w_per_m_k": 1.0, "along_x_y_and_z_at_300_k_w_per_m_k": [1.02, 1.01, 0.96], "by_temperature_w_per_m_k": {"100 K": 0.464, "150 K": 0.669, "200 K": 0.814, "250 K": 0.92, "300 K": 1.0, "400 K": 1.11, "500 K": 1.18, "600 K": 1.22}}, "dielectric_response": {"method": "Perturbation theory in r²SCAN+rVV10 by our DFT code, on a shifted 2×2×2 mesh, with the ions' part from the harmonic modes at Γ. One soft mode can dominate that part in a cell.", "known_error": "These weren't themselves checked against measurements. In 356 oxide cells both constants were a median 2% above those of a method in VASP, whose static constant erred by about 25% against measured oxides. That one was 1.6 to 1.8 times too high for five of nine films with much La or Zr, and only 0.4 to 0.6 of the four highest measured constants, those of Nb₂O₅, SrTa₂O₆, LaLuO₃ and a bismuth borate.", "electronic_dielectric_constant": 2.54, "static_dielectric_constant": 5.12, "mean_born_charges_e": {"Mg": 2.1, "N": -1.99, "O": -1.7, "Si": 3.21}}, "run_times": ["r²SCAN+rVV10 relaxation, perturbation theory with a field and Allen–Feldman sums in our DFT code (98 atoms): 378 s on 16 vCPUs (AMD EPYC)."]}